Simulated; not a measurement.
{"formula": "Zr3Pd7", "space_group": "C2/m", "property": "optical response and colour of a metal", "method": {"name": "r²SCAN", "program": "dft", "known_error": "In our tests on 21 metals, its reflectance near 633 nm missed the measured one by 4 percentage points in the median, but by 19 to 28 in copper, TiN and AuAl₂, and in an earlier test by 38 in VN."}, "notes": ["The spectrum is that of independent particles, without local fields or spin–orbit coupling. The free electrons' damping isn't calculated, but taken as 0.1 eV. The transitions between bands are smeared by 0.1 eV, and their lifetimes, which would smooth peaks and dips, are left out.", "A reflectance is a flat surface's at normal incidence, and the colour is that of its mirror reflection in daylight. They and ε are means over polarisations. The film is free-standing and has that mean ε, and the sunlight is AM1.5G. The sphere is far smaller than the wavelength, and a value for a range is a mean over photon energy.", "The lowest plasmon is taken as the first energy at which ε₁ rises through zero with an ε₂ under 2, or under 5 if that zero is sharp. The strongest peak of energy loss can lie far higher. Over 8 eV ε₁ often grazes zero, so the plasmon can be many eV wide, and another zero could have counted. Its energy hasn't been tested against measurement."], "structure": {"cell": {"a": 14.777, "b": 4.031, "c": 5.7, "beta": 102.89}, "sites": [["Zr", "2a", 0, 0, 0], ["Zr", "4i", 0.1915, 0, 0.6285], ["Pd", "2c", 0, 0, 0.5], ["Pd", "4i", 0.1993, 0, 0.1216], ["Pd", "4i", 0.3998, 0, 0.6907], ["Pd", "4i", 0.4039, 0, 0.1953]], "relaxed_in": "r²SCAN", "starting_structure": "a calculated one from the Alexandria database"}, "values": {"unscreened_plasma_energy_of_free_electrons_eV": 2.72, "least_unscreened_plasma_energy_over_polarisations_eV": 1.5, "polarisation_of_plasmon_and_onset": "in the direction in which the crystal conducts best", "lowest_plasmon_eV": 9.88, "interband_onset_eV": null, "reflectance_percent": {"450 nm": 55, "550 nm": 52, "633 nm": 50, "650 nm": 51}, "permittivity_at_633_nm": {"ε1": 11, "ε2": 22}, "interband_ε2": {"0.5 eV": 39, "0.75 eV": 29, "1 eV": 30, "1.25 eV": 27, "1.5 eV": 21, "2 eV": 22, "3 eV": 21, "5 eV": 11}, "colour_CIELAB": {"L*": 77, "a*": 0, "b*": -3, "C*": 3}, "sunlight_absorbed_by_an_opaque_piece_percent": 46, "daylight_through_a_10_nm_film_percent": 18, "width_of_hyperbolic_range_eV": 0.0, "absorption_of_a_small_sphere_in_water_um2_per_um3": {"400 to 700 nm": 9.3, "700 to 1350 nm": 4.3}, "mean_interband_ε2_from_800_to_2500_nm": 28}, "ground_state": {"method": "r²SCAN", "program": "dft", "energy_above_hull_meV_per_atom": 60, "magnetic_order": "none"}, "notes_on_the_results": {"notes": ["The free electrons' plasma energy is 2.72 eV (3.2 along b, 3.1 along c and 1.5 perpendicular to the bc plane). The plasmon is given for light polarised in the direction in which the crystal conducts best. That polarisation's ε₁ first rises through zero at 0.65 eV, but with an ε₂ of 34 that is too damped to count as a plasmon. The lowest zero that is sharp, or has little loss, is the plasmon at 9.88 eV.", "For light polarised in the direction in which the crystal conducts best, the ε₂ of the transitions between bands is already over 1 at 0.3 eV, the lowest energy that is looked at, so no onset is given. A clear window, in which it stays under 1 just above the plasmon, is looked for only where the plasmon lies under 5 eV.", "At 633 nm, depending on the polarisation, the reflectance runs from 48 to 51%, a contrast of 3 points.", "The absorption of a small sphere of it in water has no strong, clear peak between 0.5 and 5 eV, but rises to 47 μm² per μm³ by 5 eV. The sphere's plasmon needs ε₁ near −3.5 and a small ε₂.", "From 0.3 eV, the lowest energy that is looked at, to 0.73 eV, ε₁ is negative for one polarisation and positive for another, and that is the widest of several such stretches. But to count as hyperbolic it has to be larger in size than ε₂ in both, and no such range is 0.05 eV wide. Within that stretch it comes nearest at 0.46 eV, where ε is −34 + 66i along c and 18 + 34i perpendicular to the bc plane."]}, "run_times": {"this_property": ["r²SCAN single point with independent-particle optics (10 atoms, 405 k-points, 182 bands, k·p interpolation between the k-points): 2.3 min on 16 vCPUs (Intel Xeon)."]}}